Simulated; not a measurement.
{"subject": "A step of wet etching: the Si–O bond of SiF₃–OAl(OH)₂(H₂O), attacked in water by HF₂⁻, with 3 further water molecules", "context": "The cluster is a free molecule that stands for one site of a silicate of Al, with no lattice to hold it. A metal starts with at most four neighbours here, fewer than it has in many solids, and so may react far more easily than its film. Its levels include its uptake of water, which is taken to be fast, so they aren't like for like with a nonmetal's. It can take up only the case's own few waters, which it shares with any second metal, so it may still have too few. The etchant is met in buffered and dilute HF. Clusters and etchants are crossed systematically, so this needn't be a workable etch, and one step's rate isn't a film's etch rate.", "cluster_smiles": "[OH][Al]([OH])(<-[OH2])[O:2][Si:1](F)(F)F", "etchant_smiles": "[F-:3].F", "numbered_atoms": "1 is the centre, 2 leaves it, and 3 or an atom like it attacks. Protons on N, O, S and halogens are free to move, so the names are of the starting forms.", "total_charge": -1, "method": {"search": "A learned potential (OrbMol-v2), with a correction for the solvent that we fitted to DFT, searched at random for the complexes, intermediates and saddles, with protons passing directly or by way of the other molecules. It kept only paths on which the named etchant breaks the named bond, though a water may bind the centre too, and which leave the cluster's other bonds whole. So an attack by another of the molecules, on another bond or on a capping group may be faster. It also left out structures with a further bridge to a metal, which can be much lower. Most of that search ran on a quicker network that we taught to copy the potential, which then refined the lowest. A second search tried more of the waters on each metal, and other ways of sharing them and their protons, at the minima and saddles of the likelier paths, and a third did so again at those that then seemed to decide the barrier. DFT converged those that seemed clearly lower, and ωB97M-V chose among them. B3LYP-D4 binds each of a metal's ligands about 10 kJ/mol more weakly than ωB97M-V. That, and its liking for H₃O⁺, were then allowed for in choosing those forms, the paths and the side wells. All structures are closed shells, so no path by way of radicals, or of the solid's own electrons and holes, was searched.", "structures_and_vibrations": "B3LYP-D4 in PySCF, in a C-PCM continuum of water with SMD's radii (but at least 2 Å for metals), then converged the lowest candidates, followed each saddle downhill to both its ends by relaxations in short steps, and gave the vibrations, by differences of its forces. Its basis is def2-SVP on H to F, and def2-TZVP on heavier atoms without the main groups' f functions, with diffuse functions on N, chalcogens and halogens. Every structure, vibration and energy here is from DFT or beyond. ", "energies": "Final energies are single points by PySCF, in the def2-TZVPD basis with density fitting, in SMD's continuum of water at 25 °C, with SMD18's radii for Br and I and at least 2 Å for each metal. Elements past Kr have def2's scalar-relativistic core potentials, and there is no other relativity, no spin–orbit coupling and no counterpoise correction. The second continuum is C-PCM, with 1.2 times the van der Waals radii (1.32 Å for H, and at least 2.4 Å for metals) and no surface tensions. The values in a vacuum are on the same structures. There most ions with two or more negative charges don't bind their last electrons, which only the basis holds in. CCSD(T) is a composite estimate of its basis limit in a vacuum, with ωB97M-V's solvation energy added: Hartree–Fock in quadruple zeta, MP2's correlation extrapolated from triple and quadruple zeta (both by PySCF), and Psi4's DLPNO-CCSD(T) less its local MP2 in triple zeta, with its normal cut-offs, but for a tight one on pairs and looser ones on triples. The bases are jun-cc-pV(n+d)Z for H, B to F and Al to Cl, cc-pwCVnZ for the d block, and aug-cc-pwCVnZ less its highest diffuse shell for the heavier p block, with core potentials from Cu on. The d block's outer cores and the heavier p block's d shells are correlated, and other cores are frozen. On 14 small reactions of ours, the local approximation was 0.014 eV (0.6% of their mean size) from canonical CCSD(T) on average, and at most 0.04 eV (3%), and bound every complex a little too weakly.", "charges_and_bond_orders": "Charges, Wiberg's bond orders (both in intrinsic atomic orbitals) and frontier levels are ωB97M-V's in SMD. Atoms are numbered by their lines in that point's own structure, and angles are in degrees.", "free_energies": "A free energy adds to each method's energy the zero-point and thermal terms of a rigid rotor and harmonic oscillator, with Grimme's free-rotor entropy for soft modes, at 1 mol/L. Each state is the lowest arrangement that was found for it, with no symmetry number or entropy of conformers, so values are for one bond. Changes of conformer and of hydrogen bonds, the moves of protons away from an intermediate's centre or within the reactants' and products' complexes, and a metal's uptake of water are all taken to be fast.", "barriers_and_rates": "The barrier is the largest rise in free energy along the path, from the separate reactants, their complex, or any intermediate that is reached before that rise's top. B3LYP-D4, with estimated thermal terms, judges which minima off the path are so reached. But where such a minimum seemed deep enough to raise the barrier, and its way in lay within about 30 kJ/mol of that top, ωB97M-V at 25 °C settles it for all methods. Every method's barrier is along the path that is lowest by ωB97M-V, which needn't be its own lowest. Rates are Eyring's, with no tunnelling or recrossing. The continuum is that of pure water at 25 °C at every temperature, which is a rough stand-in for a hot or concentrated bath, and its own entropy is counted in the energy. Bringing molecules together costs a gas's entropy here, so a barrier from the separate reactants probably grows too fast with temperature, by roughly 15 kJ/mol in 100 K, and these rates give no reliable activation energy."}, "known_errors": "These calculations missed their check against measurements, in every method. On 31 measured rates of molecules in water, ωB97M-V's barriers are 13 kJ/mol (17%) off on average, which is over a hundredfold in rate. It orders 49 of 53 clearly different pairs of molecules' rates rightly, but its differences are about as far off as the measured ones are large. Against 19 etch rates of Si, Ge and their compounds, each taken as one site's barrier, it's 27 kJ/mol (30%) off, and orders only 16 of 21 clear pairs rightly, so it doesn't predict selectivities. Its 22 activation energies are 30 kJ/mol (51%) too low on average. No molecule tested an oxidation, fluoride's attack on Si, or any bond of Si or Ge but Si–O, and nothing tested HfO₂, ZrO₂, a low-k film or any III–V compound but AlN. For Si–O bonds, ωB97M-V's barriers are 13 kJ/mol (19%) too high on average for four methylsiloxanes with H₃O⁺ and OH⁻, but 30 (30%) too low against six etch rates of silica. In our own tests, three new searches in place of the one, with an earlier and less thorough way of following them up, moved 102 barriers by 4 kJ/mol (6%) on average, 13 of them by over 10, and by at most 26. Converging and vibrating the structures again in a triple-zeta basis on every atom moved 21 smaller cases' barriers by 1.2 kJ/mol (1.4%) on average, and by at most 4. The forces leave out the grid's response. Adding it, on a finer grid, moved 34 structures' free energies by 0.3 kJ/mol on average (0.4% of a typical barrier), and by at most 3.", "separate_reactants": {"about": "The zero of every level is the cluster alone at 1 mol/L, and the etchant together with its waters at 1 mol/L, each in the continuum. Its metal has taken up no more water there, so the other levels include any that it then binds. The etchant's waters are arranged as in a further search, for forms with fewer hydrogen bonds, whose softer vibrations lower the free energy. ", "cluster": {"centre": "Si6", "centre's_charge": 2.13, "centre's_neighbours": [{"atoms": "Si6–O5", "group": "O(Al), which leaves", "length_ang": 1.558, "bond_order": 0.89, "charge": -1.06, "hydrogen_bonds_accepted": 0}, {"atoms": "Si6–F7", "group": "F", "length_ang": 1.594, "bond_order": 0.65, "charge": -0.57, "hydrogen_bonds_accepted": 0, "angle_from_the_leaving_atom": 113}, {"atoms": "Si6–F8", "group": "F", "length_ang": 1.595, "bond_order": 0.64, "charge": -0.57, "hydrogen_bonds_accepted": 0, "angle_from_the_leaving_atom": 114}, {"atoms": "Si6–F9", "group": "F", "length_ang": 1.594, "bond_order": 0.65, "charge": -0.57, "hydrogen_bonds_accepted": 0, "angle_from_the_leaving_atom": 113}], "highest_filled_eV": -11.06, "lowest_empty_eV": 0.412, "imaginary_modes_counted_as_real_per_cm": ["29i"]}, "etchant_with_its_waters": {"molecules": "HF₂⁻ + 3 H₂O", "highest_filled_eV": -11.33, "imaginary_modes_counted_as_real_per_cm": ["52i"]}}, "mechanism": "associative: the centre takes a new group, and the bond breaks afterwards", "lowest_path_found": [{"point": "the reactants' complex", "molecules": "AlSiH₅O₄F₃⁺ + 2 F⁻ + 3 H₂O", "free_energy_at_25_C_kJ_per_mol": {"ωB97M-V": -1.8, "PBE0-D3(BJ)": -14.4, "r²SCAN-D4": -23.6, "LC-ωPBE-D3(BJ)": -2.5, "ωB97M-V in C-PCM": -13.1}, "energy_without_thermal_terms_by_ωB97M-V_kJ_per_mol": -80.3, "centre": "Si6", "centre's_charge": 2.12, "centre's_neighbours": [{"atoms": "Si6–O5", "group": "O(Al), which leaves", "length_ang": 1.56, "bond_order": 0.88, "charge": -1.05, "hydrogen_bonds_accepted": 0}, {"atoms": "Si6–F7", "group": "F", "length_ang": 1.594, "bond_order": 0.64, "charge": -0.57, "hydrogen_bonds_accepted": 0, "angle_from_the_leaving_atom": 114}, {"atoms": "Si6–F8", "group": "F", "length_ang": 1.594, "bond_order": 0.65, "charge": -0.57, "hydrogen_bonds_accepted": 0, "angle_from_the_leaving_atom": 112}, {"atoms": "Si6–F9", "group": "F", "length_ang": 1.593, "bond_order": 0.65, "charge": -0.57, "hydrogen_bonds_accepted": 0, "angle_from_the_leaving_atom": 114}]}, {"point": "saddle 1", "what": "Between the two ends of its descents, Si6–F10 forms.", "unstable_mode_per_cm": "83i", "that_mode_mostly_changes": ["Si6–F10"], "free_energy_at_25_C_kJ_per_mol": {"ωB97M-V": 6.9, "PBE0-D3(BJ)": 8.1, "r²SCAN-D4": -8.6, "LC-ωPBE-D3(BJ)": 12.0, "ωB97M-V in C-PCM": -9.5}, "energy_without_thermal_terms_by_ωB97M-V_kJ_per_mol": -75.3, "centre": "Si6", "centre's_charge": 2.07, "centre's_neighbours": [{"atoms": "Si6–O5", "group": "O(Al), which leaves", "length_ang": 1.566, "bond_order": 0.88, "charge": -1.06, "hydrogen_bonds_accepted": 0}, {"atoms": "Si6–F7", "group": "F", "length_ang": 1.601, "bond_order": 0.63, "charge": -0.58, "hydrogen_bonds_accepted": 0, "angle_from_the_leaving_atom": 119}, {"atoms": "Si6–F8", "group": "F", "length_ang": 1.628, "bond_order": 0.59, "charge": -0.61, "hydrogen_bonds_accepted": 0, "angle_from_the_leaving_atom": 105}, {"atoms": "Si6–F9", "group": "F", "length_ang": 1.6, "bond_order": 0.63, "charge": -0.58, "hydrogen_bonds_accepted": 0, "angle_from_the_leaving_atom": 119}, {"atoms": "Si6–F10", "group": "F", "length_ang": 2.432, "bond_order": 0.14, "charge": -0.66, "hydrogen_bonds_accepted": 2, "angle_from_the_leaving_atom": 83}]}, {"point": "intermediate 1", "what": "an adduct", "molecules": "AlSiH₅O₄F₄ + F⁻ + 3 H₂O", "free_energy_at_25_C_kJ_per_mol": {"ωB97M-V": -18.5, "PBE0-D3(BJ)": -25.1, "r²SCAN-D4": -34.0, "LC-ωPBE-D3(BJ)": -17.3, "ωB97M-V in C-PCM": -30.0}, "energy_without_thermal_terms_by_ωB97M-V_kJ_per_mol": -104.2, "centre": "Si6", "centre's_charge": 2.04, "centre's_neighbours": [{"atoms": "Si6–O5", "group": "O(Al), which leaves", "length_ang": 1.609, "bond_order": 0.77, "charge": -1.08, "hydrogen_bonds_accepted": 0}, {"atoms": "Si6–F7", "group": "F", "length_ang": 1.637, "bond_order": 0.59, "charge": -0.6, "hydrogen_bonds_accepted": 0, "angle_from_the_leaving_atom": 120}, {"atoms": "Si6–F8", "group": "F", "length_ang": 1.731, "bond_order": 0.48, "charge": -0.62, "hydrogen_bonds_accepted": 1, "angle_from_the_leaving_atom": 94}, {"atoms": "Si6–F9", "group": "F", "length_ang": 1.642, "bond_order": 0.59, "charge": -0.61, "hydrogen_bonds_accepted": 0, "angle_from_the_leaving_atom": 121}, {"atoms": "Si6–F10", "group": "F", "length_ang": 1.728, "bond_order": 0.48, "charge": -0.62, "hydrogen_bonds_accepted": 1, "angle_from_the_leaving_atom": 95}]}, {"point": "saddle 2", "what": "Between the two ends of its descents, H17 moves from O4 to F10 and H20 moves from O12 to O5.", "unstable_mode_per_cm": "242i", "that_mode_mostly_changes": ["O12–H20", "O5–H20"], "free_energy_at_25_C_kJ_per_mol": {"ωB97M-V": -16.4, "PBE0-D3(BJ)": -22.6, "r²SCAN-D4": -35.8, "LC-ωPBE-D3(BJ)": -14.7, "ωB97M-V in C-PCM": -30.7}, "energy_without_thermal_terms_by_ωB97M-V_kJ_per_mol": -91.8, "note": "By ωB97M-V, with the thermal terms, it lies under a neighbouring minimum, and so is no barrier from that side.", "centre": "Si6", "centre's_charge": 2.06, "centre's_neighbours": [{"atoms": "Si6–O5", "group": "OH(Al), which leaves", "length_ang": 1.682, "bond_order": 0.63, "charge": -0.93, "hydrogen_bonds_accepted": 0}, {"atoms": "Si6–F7", "group": "F", "length_ang": 1.638, "bond_order": 0.59, "charge": -0.59, "hydrogen_bonds_accepted": 0, "angle_from_the_leaving_atom": 121}, {"atoms": "Si6–F8", "group": "F", "length_ang": 1.675, "bond_order": 0.54, "charge": -0.64, "hydrogen_bonds_accepted": 0, "angle_from_the_leaving_atom": 91}, {"atoms": "Si6–F9", "group": "F", "length_ang": 1.694, "bond_order": 0.51, "charge": -0.61, "hydrogen_bonds_accepted": 0, "angle_from_the_leaving_atom": 89}, {"atoms": "Si6–F11", "group": "F", "length_ang": 1.631, "bond_order": 0.61, "charge": -0.59, "hydrogen_bonds_accepted": 0, "angle_from_the_leaving_atom": 121}], "other_changing_bonds": [{"atoms": "O4–H17", "length_ang": 1.234, "bond_order": 0.39}, {"atoms": "O5–H20", "length_ang": 1.13, "bond_order": 0.49}, {"atoms": "F10–H17", "length_ang": 1.114, "bond_order": 0.43}, {"atoms": "O12–H20", "length_ang": 1.311, "bond_order": 0.33}]}, {"point": "intermediate 2", "what": "an adduct", "molecules": "AlSiH₄O₄F₄⁻ + HF + 3 H₂O", "free_energy_at_25_C_kJ_per_mol": {"ωB97M-V": -13.9, "PBE0-D3(BJ)": -17.7, "r²SCAN-D4": -29.2, "LC-ωPBE-D3(BJ)": -11.1, "ωB97M-V in C-PCM": -29.0}, "energy_without_thermal_terms_by_ωB97M-V_kJ_per_mol": -96.8, "centre": "Si6", "centre's_charge": 2.07, "centre's_neighbours": [{"atoms": "Si6–O5", "group": "OH(Al), which leaves", "length_ang": 1.695, "bond_order": 0.6, "charge": -0.89, "hydrogen_bonds_accepted": 0}, {"atoms": "Si6–F7", "group": "F", "length_ang": 1.63, "bond_order": 0.6, "charge": -0.59, "hydrogen_bonds_accepted": 0, "angle_from_the_leaving_atom": 121}, {"atoms": "Si6–F8", "group": "F", "length_ang": 1.674, "bond_order": 0.54, "charge": -0.63, "hydrogen_bonds_accepted": 0, "angle_from_the_leaving_atom": 90}, {"atoms": "Si6–F9", "group": "F", "length_ang": 1.687, "bond_order": 0.51, "charge": -0.61, "hydrogen_bonds_accepted": 0, "angle_from_the_leaving_atom": 88}, {"atoms": "Si6–F11", "group": "F", "length_ang": 1.629, "bond_order": 0.61, "charge": -0.59, "hydrogen_bonds_accepted": 0, "angle_from_the_leaving_atom": 121}]}, {"point": "saddle 3", "what": "Between the two ends of its descents, Si6–F11 forms, H20 moves from F11 to O12 and H21 moves from O12 to O3.", "unstable_mode_per_cm": "55i", "that_mode_mostly_changes": ["Si6–F11"], "free_energy_at_25_C_kJ_per_mol": {"ωB97M-V": 5.3, "PBE0-D3(BJ)": 7.9, "r²SCAN-D4": -8.1, "LC-ωPBE-D3(BJ)": 13.7, "ωB97M-V in C-PCM": -9.1}, "energy_without_thermal_terms_by_ωB97M-V_kJ_per_mol": -86.1, "centre": "Si6", "centre's_charge": 2.06, "centre's_neighbours": [{"atoms": "Si6–O5", "group": "OH(Al), which leaves", "length_ang": 1.725, "bond_order": 0.56, "charge": -0.87, "hydrogen_bonds_accepted": 0}, {"atoms": "Si6–F7", "group": "F", "length_ang": 1.644, "bond_order": 0.59, "charge": -0.6, "hydrogen_bonds_accepted": 0, "angle_from_the_leaving_atom": 150}, {"atoms": "Si6–F8", "group": "F", "length_ang": 1.628, "bond_order": 0.59, "charge": -0.6, "hydrogen_bonds_accepted": 0, "angle_from_the_leaving_atom": 106}, {"atoms": "Si6–F9", "group": "F", "length_ang": 1.662, "bond_order": 0.55, "charge": -0.62, "hydrogen_bonds_accepted": 0, "angle_from_the_leaving_atom": 89}, {"atoms": "Si6–F10", "group": "F", "length_ang": 1.68, "bond_order": 0.52, "charge": -0.6, "hydrogen_bonds_accepted": 0, "angle_from_the_leaving_atom": 86}, {"atoms": "Si6–F11", "group": "FH", "length_ang": 2.782, "bond_order": 0.07, "charge": -0.57, "hydrogen_bonds_accepted": 0, "angle_from_the_leaving_atom": 76}], "other_changing_bonds": [{"atoms": "F11–H20", "length_ang": 1.027, "bond_order": 0.54}, {"atoms": "O12–H20", "length_ang": 1.386, "bond_order": 0.28}]}, {"point": "intermediate 3", "what": "an adduct", "molecules": "AlSiH₅O₄F₅⁻ + 3 H₂O", "free_energy_at_25_C_kJ_per_mol": {"ωB97M-V": -49.0, "PBE0-D3(BJ)": -39.1, "r²SCAN-D4": -57.2, "LC-ωPBE-D3(BJ)": -39.2, "ωB97M-V in C-PCM": -56.6}, "energy_without_thermal_terms_by_ωB97M-V_kJ_per_mol": -146.4, "centre": "Si6", "centre's_charge": 2.01, "centre's_neighbours": [{"atoms": "Si6–O5", "group": "OH(Al), which leaves", "length_ang": 1.827, "bond_order": 0.44, "charge": -0.88, "hydrogen_bonds_accepted": 0}, {"atoms": "Si6–F7", "group": "F", "length_ang": 1.687, "bond_order": 0.53, "charge": -0.64, "hydrogen_bonds_accepted": 0, "angle_from_the_leaving_atom": 177}, {"atoms": "Si6–F8", "group": "F", "length_ang": 1.696, "bond_order": 0.51, "charge": -0.65, "hydrogen_bonds_accepted": 0, "angle_from_the_leaving_atom": 90}, {"atoms": "Si6–F9", "group": "F", "length_ang": 1.688, "bond_order": 0.52, "charge": -0.65, "hydrogen_bonds_accepted": 0, "angle_from_the_leaving_atom": 90}, {"atoms": "Si6–F10", "group": "F", "length_ang": 1.716, "bond_order": 0.47, "charge": -0.61, "hydrogen_bonds_accepted": 0, "angle_from_the_leaving_atom": 85}, {"atoms": "Si6–F11", "group": "F", "length_ang": 1.728, "bond_order": 0.47, "charge": -0.62, "hydrogen_bonds_accepted": 1, "angle_from_the_leaving_atom": 89}]}, {"point": "saddle 4", "what": "Between the two ends of its descents, Si6–O5 breaks.", "unstable_mode_per_cm": "70i", "that_mode_mostly_changes": ["O5–Si6"], "free_energy_at_25_C_kJ_per_mol": {"ωB97M-V": -4.1, "PBE0-D3(BJ)": 0.1, "r²SCAN-D4": -13.6, "LC-ωPBE-D3(BJ)": 7.6, "ωB97M-V in C-PCM": -10.9}, "energy_without_thermal_terms_by_ωB97M-V_kJ_per_mol": -92.8, "centre": "Si6", "centre's_charge": 2.08, "centre's_neighbours": [{"atoms": "Si6–O5", "group": "OH(Al), which leaves", "length_ang": 3.066, "bond_order": 0.05, "charge": -0.97, "hydrogen_bonds_accepted": 0}, {"atoms": "Si6–F7", "group": "F", "length_ang": 1.643, "bond_order": 0.58, "charge": -0.6, "hydrogen_bonds_accepted": 0, "angle_from_the_leaving_atom": 67}, {"atoms": "Si6–F8", "group": "F", "length_ang": 1.664, "bond_order": 0.56, "charge": -0.63, "hydrogen_bonds_accepted": 0, "angle_from_the_leaving_atom": 79}, {"atoms": "Si6–F9", "group": "F", "length_ang": 1.684, "bond_order": 0.53, "charge": -0.61, "hydrogen_bonds_accepted": 1, "angle_from_the_leaving_atom": 91}, {"atoms": "Si6–F10", "group": "F", "length_ang": 1.622, "bond_order": 0.6, "charge": -0.6, "hydrogen_bonds_accepted": 0, "angle_from_the_leaving_atom": 173}, {"atoms": "Si6–F11", "group": "F", "length_ang": 1.654, "bond_order": 0.56, "charge": -0.58, "hydrogen_bonds_accepted": 1, "angle_from_the_leaving_atom": 76}]}, {"point": "the products' complex", "molecules": "SiHOF₄⁻ + AlH₅O₄ + HF + 2 H₂O", "free_energy_at_25_C_kJ_per_mol": {"ωB97M-V": -12.6, "PBE0-D3(BJ)": -19.1, "r²SCAN-D4": -29.1, "LC-ωPBE-D3(BJ)": -10.6, "ωB97M-V in C-PCM": -22.7}, "energy_without_thermal_terms_by_ωB97M-V_kJ_per_mol": -98.0, "centre": "Si6", "centre's_charge": 2.04, "centre's_neighbours": [{"atoms": "Si6–O5", "group": "OH(Al), which leaves", "length_ang": 3.859, "bond_order": 0, "charge": -0.94, "hydrogen_bonds_accepted": 1}, {"atoms": "Si6–F7", "group": "F", "length_ang": 1.636, "bond_order": 0.59, "charge": -0.6, "hydrogen_bonds_accepted": 0}, {"atoms": "Si6–F8", "group": "F", "length_ang": 1.639, "bond_order": 0.59, "charge": -0.61, "hydrogen_bonds_accepted": 0}, {"atoms": "Si6–F9", "group": "F", "length_ang": 1.684, "bond_order": 0.53, "charge": -0.65, "hydrogen_bonds_accepted": 0}, {"atoms": "Si6–F11", "group": "F", "length_ang": 1.726, "bond_order": 0.48, "charge": -0.62, "hydrogen_bonds_accepted": 1}, {"atoms": "Si6–O14", "group": "OH", "length_ang": 1.651, "bond_order": 0.72, "charge": -0.91, "hydrogen_bonds_accepted": 1}]}], "barrier": {"at_25_C_kJ_per_mol": {"ωB97M-V": 44.9, "PBE0-D3(BJ)": 39.2, "r²SCAN-D4": 43.6, "LC-ωPBE-D3(BJ)": 46.8, "ωB97M-V in C-PCM": 45.7}, "range_over_the_methods_kJ_per_mol": 7.6, "that_range_as_percent_of_ωB97M-V's_barrier": 17, "by_ωB97M-V_it_runs": "from intermediate 3 to saddle 4", "its_parts_by_ωB97M-V_kJ_per_mol": {"energy_in_a_vacuum": -11.9, "the_continuum": 65.5, "zero_point_energy": -5.0, "thermal_enthalpy": 1.9, "minus_T_times_entropy": -5.6}, "the_same_rise_by_the_structures'_B3LYP-D4_kJ_per_mol": 46.8}, "rates": [{"celsius": 25, "barrier_by_ωB97M-V_kJ_per_mol": 44.9, "log10_of_the_rate_per_second_with_1_mol_per_L_of_etchant": {"ωB97M-V": 4.9, "PBE0-D3(BJ)": 5.9, "r²SCAN-D4": 5.2, "LC-ωPBE-D3(BJ)": 4.6, "ωB97M-V in C-PCM": 4.8}}, {"celsius": 80, "barrier_by_ωB97M-V_kJ_per_mol": 44.3, "log10_of_the_rate_per_second_with_1_mol_per_L_of_etchant": {"ωB97M-V": 6.3, "PBE0-D3(BJ)": 7.2, "r²SCAN-D4": 6.5, "LC-ωPBE-D3(BJ)": 6.0, "ωB97M-V in C-PCM": 6.2}}], "another_path": {"mechanism": "associative: the centre takes a new group, and the bond breaks afterwards", "points": ["the reactants' complex", "saddle 1", "intermediate 1", "saddle 2", "intermediate 2", {"point": "saddle 5", "what": "Between the two ends of its descents, Si6–O14 forms.", "unstable_mode_per_cm": "74i", "that_mode_mostly_changes": ["Si6–O14"], "free_energy_at_25_C_kJ_per_mol": {"ωB97M-V": -3.0, "PBE0-D3(BJ)": -2.3, "r²SCAN-D4": -16.8, "LC-ωPBE-D3(BJ)": 3.2, "ωB97M-V in C-PCM": -20.7}, "energy_without_thermal_terms_by_ωB97M-V_kJ_per_mol": -87.5, "centre": "Si6", "centre's_charge": 2.06, "centre's_neighbours": [{"atoms": "Si6–O5", "group": "OH(Al), which leaves", "length_ang": 1.721, "bond_order": 0.57, "charge": -0.89, "hydrogen_bonds_accepted": 0}, {"atoms": "Si6–F7", "group": "F", "length_ang": 1.663, "bond_order": 0.55, "charge": -0.62, "hydrogen_bonds_accepted": 0, "angle_from_the_leaving_atom": 89}, {"atoms": "Si6–F8", "group": "F", "length_ang": 1.642, "bond_order": 0.59, "charge": -0.6, "hydrogen_bonds_accepted": 0, "angle_from_the_leaving_atom": 146}, {"atoms": "Si6–F9", "group": "F", "length_ang": 1.684, "bond_order": 0.52, "charge": -0.6, "hydrogen_bonds_accepted": 0, "angle_from_the_leaving_atom": 86}, {"atoms": "Si6–F11", "group": "F", "length_ang": 1.625, "bond_order": 0.6, "charge": -0.6, "hydrogen_bonds_accepted": 0, "angle_from_the_leaving_atom": 108}, {"atoms": "Si6–O14", "group": "OH₂", "length_ang": 2.995, "bond_order": 0.05, "charge": -0.76, "hydrogen_bonds_accepted": 1, "angle_from_the_leaving_atom": 72}]}, {"point": "intermediate 4", "what": "an adduct", "molecules": "AlSiH₆O₅F₄⁻ + HF + 2 H₂O", "free_energy_at_25_C_kJ_per_mol": {"ωB97M-V": -31.4, "PBE0-D3(BJ)": -26.8, "r²SCAN-D4": -43.0, "LC-ωPBE-D3(BJ)": -26.9, "ωB97M-V in C-PCM": -47.1}, "energy_without_thermal_terms_by_ωB97M-V_kJ_per_mol": -122.9, "centre": "Si6", "centre's_charge": 2.0, "centre's_neighbours": [{"atoms": "Si6–O5", "group": "OH(Al), which leaves", "length_ang": 1.82, "bond_order": 0.46, "charge": -0.88, "hydrogen_bonds_accepted": 0}, {"atoms": "Si6–F7", "group": "F", "length_ang": 1.676, "bond_order": 0.54, "charge": -0.64, "hydrogen_bonds_accepted": 0, "angle_from_the_leaving_atom": 175}, {"atoms": "Si6–F8", "group": "F", "length_ang": 1.672, "bond_order": 0.53, "charge": -0.64, "hydrogen_bonds_accepted": 0, "angle_from_the_leaving_atom": 90}, {"atoms": "Si6–F9", "group": "F", "length_ang": 1.7, "bond_order": 0.48, "charge": -0.6, "hydrogen_bonds_accepted": 0, "angle_from_the_leaving_atom": 85}, {"atoms": "Si6–F11", "group": "F", "length_ang": 1.676, "bond_order": 0.54, "charge": -0.64, "hydrogen_bonds_accepted": 0, "angle_from_the_leaving_atom": 92}, {"atoms": "Si6–O14", "group": "OH₂", "length_ang": 1.904, "bond_order": 0.4, "charge": -0.72, "hydrogen_bonds_accepted": 0, "angle_from_the_leaving_atom": 87}]}, {"point": "saddle 6", "what": "Between the two ends of its descents, Si6–O5 breaks and H19 moves from O14 to O3.", "unstable_mode_per_cm": "89i", "that_mode_mostly_changes": ["O5–Si6"], "free_energy_at_25_C_kJ_per_mol": {"ωB97M-V": 7.6, "PBE0-D3(BJ)": 7.1, "r²SCAN-D4": -7.3, "LC-ωPBE-D3(BJ)": 12.4, "ωB97M-V in C-PCM": -0.9}, "energy_without_thermal_terms_by_ωB97M-V_kJ_per_mol": -74.9, "centre": "Si6", "centre's_charge": 2.03, "centre's_neighbours": [{"atoms": "Si6–O5", "group": "OH(Al), which leaves", "length_ang": 2.881, "bond_order": 0.06, "charge": -0.96, "hydrogen_bonds_accepted": 0}, {"atoms": "Si6–F7", "group": "F", "length_ang": 1.638, "bond_order": 0.58, "charge": -0.61, "hydrogen_bonds_accepted": 0, "angle_from_the_leaving_atom": 175}, {"atoms": "Si6–F8", "group": "F", "length_ang": 1.687, "bond_order": 0.53, "charge": -0.64, "hydrogen_bonds_accepted": 0, "angle_from_the_leaving_atom": 85}, {"atoms": "Si6–F9", "group": "F", "length_ang": 1.659, "bond_order": 0.57, "charge": -0.62, "hydrogen_bonds_accepted": 0, "angle_from_the_leaving_atom": 71}, {"atoms": "Si6–F11", "group": "F", "length_ang": 1.681, "bond_order": 0.53, "charge": -0.64, "hydrogen_bonds_accepted": 0, "angle_from_the_leaving_atom": 84}, {"atoms": "Si6–O14", "group": "OH", "length_ang": 1.69, "bond_order": 0.66, "charge": -0.88, "hydrogen_bonds_accepted": 1, "angle_from_the_leaving_atom": 78}], "other_changing_bonds": [{"atoms": "O3–H19", "length_ang": 1.029, "bond_order": 0.64}, {"atoms": "O14–H19", "length_ang": 1.519, "bond_order": 0.18}]}, "the products' complex"], "barrier_at_25_C_kJ_per_mol": {"ωB97M-V": 56.6, "PBE0-D3(BJ)": 46.2, "r²SCAN-D4": 49.9, "LC-ωPBE-D3(BJ)": 51.6, "ωB97M-V in C-PCM": 55.7}}, "a_third_path": {"mechanism": "associative: the centre takes a new group, and the bond breaks afterwards", "points": ["the reactants' complex", "saddle 1", "intermediate 1", "saddle 2", "intermediate 2", "saddle 5", "intermediate 4", {"point": "saddle 7", "what": "Between the two ends of its descents, H24 moves from O14 to O1.", "unstable_mode_per_cm": "680i", "that_mode_mostly_changes": ["O1–H24", "O14–H24"], "free_energy_at_25_C_kJ_per_mol": {"ωB97M-V": -24.2, "PBE0-D3(BJ)": -24.0, "r²SCAN-D4": -41.5, "LC-ωPBE-D3(BJ)": -23.4, "ωB97M-V in C-PCM": -37.8}, "energy_without_thermal_terms_by_ωB97M-V_kJ_per_mol": -103.5, "note": "By ωB97M-V, with the thermal terms, it lies under a neighbouring minimum, and so is no barrier from that side.", "centre": "Si6", "centre's_charge": 1.99, "centre's_neighbours": [{"atoms": "Si6–O5", "group": "OH(Al), which leaves", "length_ang": 1.867, "bond_order": 0.41, "charge": -0.86, "hydrogen_bonds_accepted": 0}, {"atoms": "Si6–F7", "group": "F", "length_ang": 1.676, "bond_order": 0.54, "charge": -0.64, "hydrogen_bonds_accepted": 0, "angle_from_the_leaving_atom": 180}, {"atoms": "Si6–F8", "group": "F", "length_ang": 1.681, "bond_order": 0.51, "charge": -0.62, "hydrogen_bonds_accepted": 0, "angle_from_the_leaving_atom": 87}, {"atoms": "Si6–F9", "group": "F", "length_ang": 1.683, "bond_order": 0.52, "charge": -0.64, "hydrogen_bonds_accepted": 0, "angle_from_the_leaving_atom": 88}, {"atoms": "Si6–F11", "group": "F", "length_ang": 1.704, "bond_order": 0.51, "charge": -0.61, "hydrogen_bonds_accepted": 1, "angle_from_the_leaving_atom": 88}, {"atoms": "Si6–O14", "group": "OH₂", "length_ang": 1.824, "bond_order": 0.47, "charge": -0.78, "hydrogen_bonds_accepted": 0, "angle_from_the_leaving_atom": 88}], "other_changing_bonds": [{"atoms": "O1–H24", "length_ang": 1.229, "bond_order": 0.39}, {"atoms": "O14–H24", "length_ang": 1.196, "bond_order": 0.43}]}, {"point": "intermediate 5", "what": "an adduct", "molecules": "AlSiH₈O₆F₄⁻ + HF + H₂O", "free_energy_at_25_C_kJ_per_mol": {"ωB97M-V": -23.4, "PBE0-D3(BJ)": -15.3, "r²SCAN-D4": -35.9, "LC-ωPBE-D3(BJ)": -19.8, "ωB97M-V in C-PCM": -32.6}, "energy_without_thermal_terms_by_ωB97M-V_kJ_per_mol": -125.5, "centre": "Si6", "centre's_charge": 1.98, "centre's_neighbours": [{"atoms": "Si6–O5", "group": "OH(Al), which leaves", "length_ang": 1.875, "bond_order": 0.41, "charge": -0.85, "hydrogen_bonds_accepted": 0}, {"atoms": "Si6–F7", "group": "F", "length_ang": 1.691, "bond_order": 0.51, "charge": -0.65, "hydrogen_bonds_accepted": 0, "angle_from_the_leaving_atom": 89}, {"atoms": "Si6–F8", "group": "F", "length_ang": 1.731, "bond_order": 0.47, "charge": -0.62, "hydrogen_bonds_accepted": 1, "angle_from_the_leaving_atom": 88}, {"atoms": "Si6–F9", "group": "F", "length_ang": 1.703, "bond_order": 0.51, "charge": -0.65, "hydrogen_bonds_accepted": 0, "angle_from_the_leaving_atom": 85}, {"atoms": "Si6–F11", "group": "F", "length_ang": 1.692, "bond_order": 0.52, "charge": -0.65, "hydrogen_bonds_accepted": 0, "angle_from_the_leaving_atom": 176}, {"atoms": "Si6–O14", "group": "OH", "length_ang": 1.756, "bond_order": 0.55, "charge": -0.88, "hydrogen_bonds_accepted": 1, "angle_from_the_leaving_atom": 90}]}, {"point": "saddle 8", "what": "Between the two ends of its descents, Si6–O5 breaks and H17 moves from F10 to O4.", "unstable_mode_per_cm": "79i", "that_mode_mostly_changes": ["O5–Si6"], "free_energy_at_25_C_kJ_per_mol": {"ωB97M-V": 9.0, "PBE0-D3(BJ)": 7.6, "r²SCAN-D4": -6.1, "LC-ωPBE-D3(BJ)": 13.2, "ωB97M-V in C-PCM": -2.0}, "energy_without_thermal_terms_by_ωB97M-V_kJ_per_mol": -77.6, "centre": "Si6", "centre's_charge": 2.04, "centre's_neighbours": [{"atoms": "Si6–O5", "group": "OH(Al), which leaves", "length_ang": 2.852, "bond_order": 0.07, "charge": -0.96, "hydrogen_bonds_accepted": 0}, {"atoms": "Si6–F7", "group": "F", "length_ang": 1.633, "bond_order": 0.59, "charge": -0.61, "hydrogen_bonds_accepted": 0, "angle_from_the_leaving_atom": 175}, {"atoms": "Si6–F8", "group": "F", "length_ang": 1.652, "bond_order": 0.58, "charge": -0.61, "hydrogen_bonds_accepted": 0, "angle_from_the_leaving_atom": 72}, {"atoms": "Si6–F9", "group": "F", "length_ang": 1.68, "bond_order": 0.54, "charge": -0.64, "hydrogen_bonds_accepted": 0, "angle_from_the_leaving_atom": 85}, {"atoms": "Si6–F11", "group": "F", "length_ang": 1.692, "bond_order": 0.51, "charge": -0.6, "hydrogen_bonds_accepted": 1, "angle_from_the_leaving_atom": 84}, {"atoms": "Si6–O14", "group": "OH", "length_ang": 1.697, "bond_order": 0.65, "charge": -0.87, "hydrogen_bonds_accepted": 1, "angle_from_the_leaving_atom": 78}], "other_changing_bonds": [{"atoms": "O4–H17", "length_ang": 1.108, "bond_order": 0.52}, {"atoms": "F10–H17", "length_ang": 1.264, "bond_order": 0.3}]}, "the products' complex"], "barrier_at_25_C_kJ_per_mol": {"ωB97M-V": 58.0, "PBE0-D3(BJ)": 46.7, "r²SCAN-D4": 51.0, "LC-ωPBE-D3(BJ)": 52.4, "ωB97M-V in C-PCM": 54.5}}, "net_reaction": {"about": "That bond's reaction with the neutral reagent, between separate molecules in the continuum with no explicit water, each at 1 mol/L but for water, which is pure. Against eight measured equilibria, ωB97M-V's net reactions are 28 kJ/mol (109%) too favourable for the four in which HF replaces a borate's OH, and 6 (47%) off on average for the rest. Against the NBS tables (Wagman et al., J. Phys. Chem. Ref. Data 11, Suppl. 2, 1982), ωB97M-V in SMD hydrates a lone HF 14 kJ/mol (43%) too weakly, and a water 4 kJ/mol (16%) too strongly, which by itself makes the side with HF too high.", "smiles": "F + [OH][Al]([OH])(<-[OH2])[O][Si](F)(F)F >> F[Si](F)(F)F + [OH][Al]([OH])([OH])<-[OH2]", "free_energy_at_25_C_kJ_per_mol": {"ωB97M-V": 15.4, "PBE0-D3(BJ)": 17.3, "r²SCAN-D4": 12.5, "LC-ωPBE-D3(BJ)": 19.8, "CCSD(T)": 14.5, "ωB97M-V in C-PCM": 19.0}, "energy_without_thermal_terms_by_ωB97M-V_kJ_per_mol": 29.6}, "other_saddles_or_held_points": {"about": "These are the structures' own B3LYP-D4 energies, with no thermal terms, above the reactants' complex. None is on the paths above.", "list": [{"between": ["intermediate 4", "intermediate 1"], "is_a_saddle": true, "energy_kJ_per_mol": 15.2, "changing_bonds_ang": ["O–H 1.07", "O–H 1.45", "Si–O 2.61", "F–H 1.34", "O–H 1.06"]}]}, "starts_in_the_search": 9510, "doubts": ["Some of these results are doubtful; see the notes after them."], "series": ["SiF₃ bound to a metal through O, in which what changes is the group that leaves", "SiF₃–OAl(OH)₂(H₂O) with each etchant"], "structures_ang": {"the separate cluster": ["O 1.405 0.826 1.718", "Al -0.058 0.468 0.868", "O -1.600 0.454 1.650", "O -0.196 1.809 -0.448", "O 0.146 -1.024 -0.011", "Si 0.246 -2.004 -1.217", "F -0.971 -3.029 -1.301", "F 0.281 -1.276 -2.635", "F 1.555 -2.912 -1.174", "H 1.425 1.574 2.329", "H -1.845 1.190 2.227", "H -0.971 1.849 -1.036", "H 0.582 2.076 -0.970"], "the reactants' complex": ["O -0.525 -1.954 -1.436", "Al 0.283 -0.695 -0.568", "O 0.239 -0.856 1.221", "O -0.609 0.839 -0.933", "O 1.955 -0.424 -0.969", "Si 3.417 0.063 -0.723", "F 3.561 1.644 -0.583", "F 4.390 -0.339 -1.919", "F 4.092 -0.546 0.585", "F 1.490 0.891 2.195", "F -2.914 0.793 -0.207", "O 0.651 2.688 0.450", "O -2.302 -0.564 1.970", "O -3.277 -1.526 -1.561", "H -0.233 -2.870 -1.332", "H -0.692 -0.820 1.590", "H -0.164 1.628 -0.487", "H -1.634 0.855 -0.640", "H 1.026 2.081 1.143", "H 0.842 -0.036 1.738", "H 1.421 3.038 -0.024", "H -2.614 -0.058 1.172", "H -2.808 -1.390 1.963", "H -3.271 -0.667 -1.082", "H -2.324 -1.773 -1.564"], "saddle 1": ["O -0.036 4.161 1.060", "Al 0.058 0.584 0.407", "O -0.023 2.206 -0.771", "O 1.784 0.381 -0.088", "O -1.205 -0.135 -0.597", "Si -2.112 -1.209 -1.286", "F -3.239 -1.951 -0.423", "F -3.090 -0.366 -2.278", "F -1.472 -2.197 -2.369", "F -0.830 -2.761 0.078", "F 3.114 -1.557 -0.066", "O 0.137 -1.027 1.467", "O -0.316 1.633 1.787", "O 1.425 -3.454 -1.151", "H -0.188 3.313 1.560", "H -0.047 3.071 -0.277", "H 2.493 -0.651 -0.068", "H -0.240 -1.840 0.930", "H -0.774 2.207 -1.385", "H 0.971 -1.286 1.885", "H 0.565 -3.218 -0.727", "H -0.319 1.218 2.659", "H 2.060 -2.809 -0.778", "H -0.863 4.661 1.139", "H 2.148 1.028 -0.707"], "intermediate 1": ["O -1.076 0.962 -1.086", "Al -0.775 -0.737 -0.591", "O -1.819 -1.710 -1.578", "O 0.964 -1.083 -1.022", "O -0.920 -0.920 1.107", "Si -0.611 -0.516 2.633", "F -1.387 -1.289 3.850", "F 0.675 -1.659 2.812", "F 0.479 0.660 2.984", "F -1.840 0.697 2.704", "F 0.050 1.974 -2.913", "O -1.669 2.661 0.856", "O 1.942 0.227 -3.018", "O 2.617 -1.453 0.953", "H -1.305 1.641 -0.385", "H -1.734 -2.672 -1.528", "H 1.394 -0.613 -1.819", "H 1.646 -1.193 -0.280", "H -0.565 1.446 -1.933", "H -1.800 2.022 1.592", "H -2.530 3.090 0.733", "H 1.237 0.937 -3.074", "H 1.885 -0.266 -3.851", "H 1.988 -1.535 1.705", "H 3.154 -0.671 1.152"], "saddle 2": ["O 1.537 -0.979 -1.073", "Al -0.152 -1.431 -1.042", "O -0.901 -2.122 -2.450", "O -0.396 -2.680 0.225", "O -0.962 0.072 -0.401", "Si -1.284 1.478 -1.266", "F -0.172 2.676 -1.364", "F -1.946 2.200 0.093", "F -0.602 0.759 -2.639", "F -0.155 -2.284 2.526", "F -2.688 1.671 -2.073", "O -0.958 0.195 2.035", "O 1.115 1.855 2.241", "O 2.308 1.436 -0.168", "H 2.211 -1.639 -1.280", "H -0.974 -1.550 -3.225", "H -0.260 -2.497 1.438", "H -1.098 -3.332 0.081", "H 2.059 0.533 -0.506", "H -1.013 0.133 0.726", "H -0.665 -0.699 2.340", "H 1.759 1.651 2.936", "H 1.592 1.692 1.384", "H 1.832 2.053 -0.746", "H -0.185 0.808 2.206"], "intermediate 2": ["O 1.490 -0.857 -1.228", "Al -0.161 -1.354 -0.940", "O -1.015 -2.304 -2.117", "O -0.202 -2.275 0.581", "O -1.015 0.230 -0.558", "Si -1.295 1.517 -1.625", "F -0.125 2.605 -1.946", "F -1.851 2.459 -0.358", "F -0.726 0.532 -2.870", "F 1.357 -2.119 2.356", "F -2.717 1.682 -2.400", "O -1.363 0.578 1.905", "O 1.218 0.614 2.570", "O 2.299 1.325 0.137", "H 2.173 -1.530 -1.349", "H -1.202 -1.884 -2.967", "H 0.654 -2.201 1.560", "H -1.024 -2.697 0.866", "H 2.022 0.537 -0.404", "H -1.203 0.404 0.463", "H -0.416 0.645 2.229", "H 1.370 -0.355 2.575", "H 1.625 0.921 1.722", "H 1.867 2.083 -0.284", "H -1.762 1.444 2.080"], "saddle 3": ["O -1.040 1.143 -1.827", "Al -1.157 1.186 -0.071", "O 0.113 2.314 0.394", "O -2.787 1.557 0.422", "O -0.724 -0.528 0.471", "Si -0.743 -1.122 2.089", "F 0.051 -1.447 3.491", "F -2.298 -1.475 2.415", "F -0.315 -2.621 1.512", "F -0.827 0.490 2.552", "F 1.956 -0.706 1.561", "O 2.337 0.951 -0.149", "O 0.062 -2.102 -1.433", "O 1.286 0.056 -2.524", "H -1.748 0.697 -2.312", "H 0.158 2.549 1.331", "H 0.624 -1.473 -1.948", "H -2.995 1.571 1.366", "H 2.116 0.592 -1.042", "H 2.130 -0.028 0.810", "H 1.573 1.568 0.048", "H 0.669 -2.777 -1.091", "H -0.436 -1.184 -0.254", "H 1.576 0.252 -3.427", "H 0.419 0.537 -2.385"], "intermediate 3": ["O -2.674 1.689 0.559", "Al -1.204 1.039 -0.084", "O -1.191 0.978 -1.836", "O 0.215 2.170 0.313", "O -0.758 -0.623 0.396", "Si -0.384 -1.089 2.122", "F -0.013 -1.428 3.732", "F -2.032 -1.378 2.405", "F -0.162 -2.690 1.634", "F -0.623 0.575 2.464", "F 1.286 -0.777 1.813", "O 2.290 0.793 -0.154", "O 0.110 -2.281 -1.501", "O 1.201 -0.017 -2.551", "H -2.781 1.691 1.520", "H -1.488 1.759 -2.322", "H 0.626 -1.606 -2.002", "H 0.252 2.490 1.231", "H 2.041 0.445 -1.044", "H 2.035 0.093 0.487", "H 1.130 1.710 0.123", "H 0.771 -2.887 -1.132", "H -0.461 -1.281 -0.297", "H 1.497 0.192 -3.449", "H 0.319 0.432 -2.424"], "saddle 4": ["O -0.132 1.183 -1.263", "Al 0.235 -0.555 -1.768", "O 1.469 -0.296 -2.971", "O -1.307 -1.229 -2.286", "O 0.804 -1.463 -0.391", "Si 1.291 -0.505 2.480", "F -0.023 -1.481 2.338", "F 2.270 -1.849 2.432", "F 0.269 0.812 2.244", "F 1.545 -0.185 4.050", "F 2.426 0.307 1.591", "O -1.941 1.190 0.603", "O 1.972 2.371 -0.241", "O -2.961 -1.229 -0.145", "H 0.653 1.701 -0.898", "H 1.946 -1.065 -3.310", "H -1.729 -0.854 -3.071", "H -2.424 -1.276 -0.982", "H 2.183 1.746 0.480", "H -3.886 -1.222 -0.431", "H -1.320 1.011 1.335", "H 0.141 -1.902 0.157", "H -2.383 0.322 0.418", "H 1.779 3.212 0.201", "H -0.875 1.256 -0.570"], "the products' complex": ["O 1.498 0.885 0.568", "Al -0.107 1.093 1.350", "O -0.193 2.601 2.196", "O -1.351 1.236 0.024", "O -0.528 -0.405 2.146", "Si 0.959 -2.792 -0.497", "F 1.895 -4.055 -0.044", "F 1.439 -1.919 -1.798", "F 0.072 -3.807 -1.506", "F 1.998 2.093 -1.382", "F 1.954 -1.775 0.481", "O -2.335 -0.964 -0.936", "O -0.508 2.665 -1.964", "O -0.406 -2.385 0.339", "H 1.784 -0.052 0.480", "H 0.533 2.851 2.782", "H -1.094 1.823 -0.767", "H -1.719 -1.616 -0.516", "H -0.338 -1.712 1.070", "H -0.128 -0.601 3.004", "H -3.218 -1.188 -0.605", "H 0.467 2.539 -1.821", "H -0.668 3.615 -1.849", "H 1.773 1.480 -0.411", "H -1.781 0.390 -0.344"], "saddle 5": ["O 1.651 -0.751 -1.297", "Al 0.006 -1.351 -1.226", "O -0.784 -1.925 -2.665", "O -0.058 -2.748 -0.111", "O -0.891 -0.003 -0.365", "Si -1.295 1.515 -1.067", "F -1.712 2.068 0.444", "F -0.777 3.023 -1.459", "F -0.537 0.939 -2.456", "F 0.252 -2.681 2.227", "F -2.808 1.398 -1.649", "O -0.914 -0.234 2.166", "O 1.103 1.553 2.558", "O 1.542 1.662 -0.119", "H 2.385 -1.374 -1.216", "H -0.930 -1.282 -3.371", "H 0.123 -2.729 1.157", "H -0.678 -3.460 -0.330", "H 2.151 2.291 -0.532", "H -0.956 -0.087 0.670", "H -0.508 -1.114 2.329", "H 1.317 1.656 1.595", "H 0.803 2.428 2.846", "H 1.728 0.783 -0.543", "H -0.212 0.422 2.413"], "intermediate 4": ["O 1.804 -0.663 -1.202", "Al 0.117 -1.141 -1.411", "O -0.475 -1.510 -3.003", "O -0.139 -2.666 -0.497", "O -0.818 0.137 -0.515", "Si -0.535 1.882 -0.953", "F -0.125 3.448 -1.385", "F -1.063 2.355 0.562", "F 0.138 1.255 -2.382", "F -0.142 -2.885 1.840", "F -2.061 2.007 -1.634", "O -0.978 -0.395 2.113", "O 1.223 1.231 2.388", "O 1.209 1.694 -0.213", "H 2.399 -1.270 -0.740", "H -0.490 -0.784 -3.641", "H -0.134 -2.798 0.729", "H -0.717 -3.336 -0.892", "H 1.631 0.843 -0.551", "H -0.980 -0.031 0.454", "H -1.801 -0.300 2.615", "H 0.412 0.669 2.431", "H 1.031 2.002 2.942", "H 1.221 1.610 0.790", "H -0.729 -1.352 2.155"], "saddle 6": ["O 0.147 -3.505 0.327", "Al 0.339 -1.809 0.042", "O -0.959 -0.789 0.815", "O 1.784 -1.301 1.010", "O 0.427 -1.202 -1.578", "Si -1.370 0.894 -2.401", "F -2.395 2.020 -3.005", "F 0.032 1.774 -2.724", "F -1.012 -0.044 -3.722", "F 1.887 0.798 2.111", "F -2.570 -0.218 -2.011", "O 0.933 2.524 0.318", "O -0.434 0.138 3.194", "O -1.192 1.196 -0.748", "H -0.470 -4.004 -0.224", "H -0.837 -0.456 1.764", "H 2.661 -1.683 0.853", "H 1.871 -0.330 1.514", "H -1.158 0.030 0.224", "H 1.321 1.900 0.981", "H 1.652 2.709 -0.304", "H 0.447 0.503 2.927", "H -0.971 0.905 3.446", "H -0.405 1.734 -0.478", "H 0.271 -1.785 -2.331"], "saddle 7": ["O 1.738 -0.794 0.199", "Al 0.757 0.289 1.222", "O 1.460 0.408 2.799", "O 0.394 1.857 0.467", "O -0.787 -0.648 1.222", "Si -1.515 -1.598 -0.212", "F -2.171 -2.455 -1.494", "F -0.864 -0.419 -1.217", "F -2.029 -2.748 0.905", "F 1.652 2.674 -1.339", "F -2.938 -0.682 -0.012", "O -2.304 2.050 0.174", "O 2.899 0.393 -1.920", "O 0.086 -2.455 -0.385", "H 2.196 -0.412 -0.599", "H 1.181 1.126 3.382", "H 1.035 2.289 -0.466", "H -2.571 1.113 0.071", "H 0.174 -3.241 0.176", "H -1.208 -0.855 2.070", "H -2.615 2.489 -0.632", "H 2.465 1.275 -1.813", "H 2.555 0.041 -2.755", "H 0.986 -1.704 -0.144", "H -0.575 2.005 0.300"], "intermediate 5": ["O -0.962 -2.854 0.731", "Al -0.340 -1.225 0.551", "O -1.805 -0.354 1.507", "O 0.799 -0.488 1.748", "O -0.725 -0.204 -0.923", "Si -1.155 1.581 -1.299", "F -2.786 1.146 -1.405", "F 0.528 1.960 -1.162", "F -0.907 1.154 -2.929", "F 3.040 0.175 1.506", "F -1.488 3.183 -1.729", "O 2.596 0.171 -1.151", "O 1.166 -1.910 -0.480", "O -1.375 1.875 0.417", "H -1.761 -2.968 1.260", "H -1.769 0.621 1.178", "H 1.982 -0.147 1.626", "H 0.410 -0.025 2.504", "H -2.696 -0.688 1.320", "H -0.462 -0.622 -1.757", "H 2.933 0.296 -0.235", "H 1.782 -1.177 -0.811", "H 1.719 -2.595 -0.072", "H -0.594 2.267 0.832", "H 1.871 0.829 -1.228"], "saddle 8": ["O 1.620 -0.402 -0.165", "Al 0.726 -0.063 1.390", "O 1.958 -0.077 2.611", "O 0.008 1.585 1.272", "O -0.500 -1.292 1.349", "Si -1.514 -2.044 -1.208", "F -2.227 -2.420 -2.628", "F -2.793 -1.713 -0.216", "F -1.495 -3.611 -0.602", "F 1.345 3.299 0.326", "F -1.410 -0.386 -1.527", "O -2.346 1.625 0.046", "O 2.456 1.706 -1.387", "O 0.163 -2.111 -1.459", "H 1.988 0.387 -0.698", "H 1.734 0.223 3.501", "H 0.622 2.406 0.852", "H -3.079 1.345 0.616", "H 0.541 -2.984 -1.273", "H -1.352 -1.139 1.778", "H -2.172 0.860 -0.541", "H 2.093 2.396 -0.760", "H 3.420 1.805 -1.359", "H 1.113 -1.031 -0.774", "H -0.903 1.639 0.858"]}, "notes_on_the_results": {"doubts": ["Another path's highest level is nearly as low, and its barrier differs by over 10 kJ/mol. Which of the two is taken is uncertain."]}, "run_times": ["search by a learned potential (OrbMol-v2) plus a model of solvation (25 atoms): 516 s on 32 vCPUs (AMD EPYC).", "convergence of saddles, with the descents to their ends, by B3LYP-D4 in C-PCM water, in PySCF, 14 runs (25 atoms): 327 to 3,340 s each on 8 vCPUs (AMD EPYC, Intel Xeon).", "relaxation of the lowest candidates by B3LYP-D4 in C-PCM water, in PySCF, 9 runs (25 atoms): 141 to 1,348 s each on 8 vCPUs (AMD EPYC, Intel Xeon).", "search by a learned potential (OrbMol-v2) plus a model of solvation, 5 runs (12 to 25 atoms): 138 to 2,997 s each on 16 vCPUs (AMD EPYC, Intel Xeon).", "vibrations by B3LYP-D4 in C-PCM water, in PySCF, 19 runs (13 to 25 atoms): 168 to 1,860 s each on 16 vCPUs (AMD EPYC, Intel Xeon).", "def2-TZVPD single points in PySCF, in four functionals in SMD water, and in ωB97M-V also in C-PCM and a vacuum, 18 runs (25 atoms): 583 to 1,311 s each on 8 vCPUs (AMD EPYC, Intel Xeon).", "relaxation of the lowest candidates by B3LYP-D4 in C-PCM water, in PySCF, 8 runs (2 to 13 atoms): 12 to 320 s each on 4 vCPUs (AMD EPYC, Intel Xeon).", "vibrations by B3LYP-D4 in C-PCM water, in PySCF, 6 runs (2 to 12 atoms): 7 to 189 s each on 4 vCPUs (AMD EPYC, Intel Xeon).", "def2-TZVPD single points in PySCF, in four functionals in SMD water, and in ωB97M-V also in C-PCM and a vacuum, 6 runs (2 to 13 atoms): 11 to 170 s each on 4 vCPUs (AMD EPYC, Intel Xeon).", "search by a learned potential (OrbMol-v2) plus a model of solvation, 3 runs (2 to 10 atoms): 11 to 229 s each on 4 vCPUs (AMD EPYC, Intel Xeon)."]}